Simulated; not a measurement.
{"material": "amorphous Y₂O₃", "defect": "W in place of Y", "method": "These results are calculated by density functional theory, in the hybrid HSE06 unless a key names another functional. The film is modelled by 6 periodic cells, with no surface, which were chosen from 12 for a low energy and a wide gap. First the learned potential PET-MAD-S 1.6 quenched them from the melt at about 600 K/ps, with springs to keep hot anions from pairing. r²SCAN then aged each by keeping whichever of over 100 local disturbances lowered it, and r²SCAN+rVV10 relaxed it to zero stress. Plain r²SCAN then relaxed its atoms once more. Each site is a random Y atom of a cell. The film only relaxes about the defect, and isn't melted or annealed with it, so an impurity that was there during growth may be bonded otherwise. Our plane-wave PAW DFT code relaxed each charge at fixed volume and spin, first in r²SCAN (500 eV) from distorted starts and from the neighbouring charges' structures, and then in HSE06 (450 eV) from the best of those, at the k-point (¼, ¼, ¼), with Γ too for the band edges. Spin–orbit coupling and zero-point motion are left out. Charged cells have Kumagai and Oba's correction, and vertical levels that of Gake et al., both in our own code, with the film's dielectric constants from perturbation theory in r²SCAN, at Γ in one to three of its cells.", "known_error": "In our tests, mostly on vacancies, H and main-group guests in oxides and nitrides, a site's thermodynamic level in HSE06 moved by 0.05 eV in VASP at the same structures (root mean square), by 0.2 in a cell four times as large, and by 0.2 with 60% more starts, which moved a mean of six sites by 0.1. Most hardly moved, and a few by 1 eV or more. Those starts moved HSE06's vertical levels by 0.4 eV, and formation energies in both HSE06 and r²SCAN by 0.2, apart from two sites in Si₃N₄. Where we compared them, HSE06's gaps of such cells lay from about 1.5 eV under measured ones (SiO₂ and AlN) to about 1 over (Nb₂O₅), so whether a level near an edge is in a real film's gap isn't settled.", "check_against_measurements": "In HSE06, eleven vertical levels in amorphous oxides were 0.9 eV from measured absorption, photoemission and detrapping energies (root mean square), which misses our bar of 0.6, though an absorption also has the attraction that these leave out. The error in a change was 1.2 eV, against 2.1 for predicting none. HSE06's thermodynamic levels in two silicate glasses failed against redox potentials in melts: under 80% of pairs were in order, and changes were worse than predicting none. A melt compensates each charge and these cells don't, and the errors follow the defect's charge, by about 1 eV for each unit.", "definitions": "A level is the Fermi level at which two relaxed charges are equal in energy, whatever barrier lies between them. A vertical level keeps the atoms of its first charge, and has no attraction between electron and hole. Each method's edges are its own highest filled and lowest empty levels of the same cell with nothing added. They can be tail states, and they and the film's own traps can lie on the miscoordinated atoms that a fast quench leaves. U is the level at which a charge gains an electron less that at which it loses one. It is given only at sites where every carrier is on or beside the defect, and the spin on the W changes in both steps with no bond between anions made or broken, so its mean needn't be the difference of the mean levels. A carrier counts as spread if under about half of it lies in a sphere of 15 atoms' volume. So small a cell can't hold a shallow, hydrogen-like state. A state with no unpaired electron is spin-restricted. Each method has its own state of each charge, which is the lowest that it found, except that one with a spread carrier has to be 0.7 eV lower to count, and one with a carrier trapped elsewhere 0.5 eV. Charges that weren't tried can be lower, as the film itself can trap further carriers. A bond is any contact within 0.45 Å of the covalent radii's sum that no third atom bridges at over 80°. Formation energies have the Fermi level at the method's own valence edge, and exchange atoms with bcc W and hcp Y. They leave out what the glass itself gained, where undoing the defect shows a gain. If the W held all the change, its formal valence would be the charge plus 3. An atom's spin or share is that in its Voronoi cell.", "charges_tried": ["+3", "+2", "+1", "0", "−1"], "site": "2 of 6", "place_angstrom": [5.28, 8.99, 0.15], "bonds_of_the_Y_that_was_there_in_r2scan": "O at 2.22, O at 2.28, O at 2.28, O at 2.32, O at 2.35, O at 2.37 Å", "the_host_cells_atoms_by_number_of_bonds_in_r2scan": {"O": {"3": 4, "4": 47, "5": 11, "6": 1}, "Y": {"5": 3, "6": 27, "7": 12}}, "structure_before_relaxing_made_from_the_r2scan_host": {"lattice_angstrom": [[11.455, 0.092, 0.089], [0.092, 11.572, -0.126], [0.09, -0.124, 11.455]], "positions_angstrom": {"O1": [4.15, 7.59, 1.45], "O2": [3.32, 0.15, 6.39], "O3": [8.5, 4.75, 6.51], "O4": [3.83, 10.41, 1.2], "O5": [8.92, -0.12, 9.25], "O6": [6.04, 8.79, 7.03], "O7": [9.26, 0.54, 0.74], "O8": [3.21, 8.21, 4.24], "O9": [7.37, 13.41, 3.68], "O10": [1.26, 9.61, 11.35], "O11": [6.5, 11.57, 6.21], "O12": [5.16, 11.05, 3.72], "O13": [8.3, 5.73, 9.24], "O14": [3.01, 2.7, 5.67], "O15": [9.29, 10.28, 6.3], "O16": [1.17, 6.9, 1.52], "O17": [6.45, 7.54, 3.89], "O18": [9.6, 9.3, 11.13], "O19": [0.4, 8.62, 5.49], "O20": [8.01, 2.88, 9.54], "O21": [9.29, 7.41, 6.0], "O22": [3.98, 9.68, 9.86], "O23": [5.86, 2.96, 6.08], "O24": [5.26, 3.22, 8.71], "O25": [3.63, 4.9, 2.21], "O26": [6.92, 2.19, 1.05], "O27": [11.32, 3.53, 6.54], "O28": [2.97, 9.13, 7.36], "O29": [8.6, 8.38, 8.49], "O30": [8.04, 9.95, 3.77], "O31": [5.69, 5.8, 7.68], "O32": [11.65, 6.33, 7.05], "O33": [6.07, 7.44, 9.97], "O34": [3.59, 5.32, 4.93], "O35": [9.76, 6.69, 3.42], "O36": [2.46, 3.6, 8.33], "O37": [0.7, 0.8, 0.2], "O38": [7.3, 8.3, 1.05], "O39": [4.67, 4.47, 11.12], "O40": [4.44, 2.32, 3.11], "O41": [-0.59, 4.27, 9.55], "O42": [10.25, 3.59, 0.99], "O43": [6.17, 0.18, 9.04], "O44": [7.22, 5.12, 11.94], "O45": [0.8, 5.19, 4.1], "O46": [1.7, 10.59, 3.31], "O47": [2.89, 6.92, 9.91], "O48": [2.9, 0.8, 9.14], "O49": [0.15, 7.43, 9.55], "O50": [6.61, 10.89, 0.46], "O51": [6.46, 4.93, 3.2], "O52": [9.55, 3.8, 3.85], "O53": [9.9, 0.8, 3.59], "O54": [0.5, 0.48, 5.97], "O55": [8.9, 1.73, 6.65], "O56": [0.16, 10.06, 8.44], "O57": [1.88, 4.11, 11.0], "O58": [9.65, 6.49, 0.62], "O59": [10.59, 9.57, 2.28], "O60": [4.03, 1.57, 0.29], "O61": [0.95, 2.18, 3.07], "O62": [2.92, 6.2, 7.37], "O63": [-0.2, 1.56, 8.88], "Y64": [9.75, 3.48, 7.99], "Y65": [6.03, 9.42, 4.78], "Y66": [4.6, 6.49, 3.45], "Y67": [7.4, 3.78, 4.8], "Y68": [0.33, 2.67, 10.79], "Y69": [7.76, 6.56, 2.3], "Y70": [6.23, 4.97, 9.73], "Y71": [1.9, -1.37, 5.56], "Y72": [1.86, 8.81, 9.34], "Y73": [5.47, 3.79, 1.54], "Y74": [1.27, 5.49, 8.82], "Y75": [7.63, 10.21, 7.83], "Y76": [5.14, 0.53, 1.92], "Y77": [10.67, 8.26, 7.6], "Y78": [8.28, 7.58, 10.51], "Y79": [7.5, 0.82, 10.76], "Y80": [4.35, 10.89, 8.0], "Y81": [6.79, 1.95, 7.79], "Y82": [10.51, 11.75, 7.42], "Y83": [4.1, 4.32, 6.89], "Y84": [-0.35, 5.28, 2.22], "Y85": [9.95, 8.81, 4.38], "Y86": [8.99, 4.65, -0.48], "Y87": [1.83, 1.78, 7.3], "Y88": [1.93, 6.74, 5.53], "Y89": [11.24, 8.05, 11.92], "Y90": [11.06, 2.31, 4.8], "Y91": [4.47, 7.55, 8.27], "Y92": [2.95, 5.94, 0.39], "Y93": [11.67, 0.2, 2.39], "Y94": [2.51, 8.91, 2.22], "Y95": [10.78, 11.05, 10.46], "Y96": [3.64, 2.83, 10.08], "Y97": [8.29, 11.86, 4.87], "Y98": [7.64, 6.74, 7.28], "Y99": [2.63, 3.6, 3.69], "Y100": [8.83, 2.24, 2.2], "Y101": [10.34, 5.51, 5.44], "Y102": [4.73, 1.3, 5.06], "Y103": [2.81, -0.21, 11.18], "Y104": [8.48, 10.14, 1.53], "W105": [5.28, 8.99, 0.15]}}, "gap_in_hse06_ev": 5.22, "gap_in_r2scan_ev": 4.22, "levels": [{"charges": "+3/+2", "above_valence_edge_in_hse06_ev": 2.76, "below_conduction_edge_in_hse06_ev": 2.46, "above_valence_edge_in_r2scan_ev": 2.13}, {"charges": "+2/+1", "above_valence_edge_in_hse06_ev": 3.46, "below_conduction_edge_in_hse06_ev": 1.76, "above_valence_edge_in_r2scan_ev": 2.81}, {"charges": "+1/0", "above_valence_edge_in_hse06_ev": 3.86, "below_conduction_edge_in_hse06_ev": 1.36, "above_valence_edge_in_r2scan_ev": 2.98}, {"charges": "0/−1", "above_valence_edge_in_hse06_ev": 4.22, "below_conduction_edge_in_hse06_ev": 1.0, "above_valence_edge_in_r2scan_ev": 3.45}], "vertical_levels": [{"from_charge": "+3", "to_charge": "+2", "above_valence_edge_in_hse06_ev": 3.91, "below_conduction_edge_in_hse06_ev": 1.31}, {"from_charge": "+2", "to_charge": "+3", "above_valence_edge_in_hse06_ev": 1.53, "below_conduction_edge_in_hse06_ev": 3.69}, {"from_charge": "+2", "to_charge": "+1", "above_valence_edge_in_hse06_ev": 4.77, "below_conduction_edge_in_hse06_ev": 0.45}, {"from_charge": "+1", "to_charge": "+2", "above_valence_edge_in_hse06_ev": 2.28, "below_conduction_edge_in_hse06_ev": 2.95}, {"from_charge": "0", "to_charge": "+1", "above_valence_edge_in_hse06_ev": 2.37, "below_conduction_edge_in_hse06_ev": 2.86}, {"from_charge": "0", "to_charge": "−1", "above_valence_edge_in_hse06_ev": 5.17, "below_conduction_edge_in_hse06_ev": 0.05}, {"from_charge": "−1", "to_charge": "0", "above_valence_edge_in_hse06_ev": 3.21, "below_conduction_edge_in_hse06_ev": 2.01}], "u_by_charge_in_hse06_ev": {"+2": 0.7, "+1": 0.4, "0": 0.36}, "gained_by_the_glass_itself_in_hse06_ev": 0.07, "states_in_hse06": [{"charge": "+3", "unpaired_electrons": 0, "lowest_of_the_charges_tried_at_fermi_levels": "below 2.76 eV", "formation_energy_in_r2scan_ev": -0.63, "correction_included_in_hse06_ev": 0.84, "bonds_of_the_added_W": "O at 1.86, O at 1.87, O at 1.93, O at 1.97, O at 2.02, O at 2.03 Å", "unpaired_electrons_tried_in_either_method": [0], "starts": {"HSE06": 1, "r²SCAN": 9}, "largest_force_ev_per_angstrom": 0.019, "relaxed_positions_of_atoms_that_moved_over_0.15_angstrom": {"O1": [4.36, 7.84, 1.04], "O4": [4.03, 10.33, 1.15], "O6": [6.09, 8.66, 6.95], "O7": [9.08, 0.56, 0.69], "O10": [1.37, 9.57, 11.52], "O13": [8.14, 5.89, 9.37], "O22": [4.1, 9.72, 10.16], "O24": [5.21, 3.02, 8.68], "O26": [6.78, 2.08, 1.04], "O28": [3.01, 9.17, 7.55], "O31": [5.69, 5.75, 7.88], "O33": [5.98, 8.15, 10.09], "O38": [6.96, 8.45, 0.99], "O48": [2.8, 0.74, 9.24], "O50": [6.4, 10.76, 0.3], "O58": [9.5, 6.69, 0.63], "Y70": [6.34, 4.61, 9.7], "Y78": [8.2, 7.77, 10.52], "Y86": [9.08, 4.87, -0.47], "W105": [5.28, 9.19, 0.14]}}, {"charge": "+2", "unpaired_electrons": 1, "carriers": "on or beside the defect", "lowest_of_the_charges_tried_at_fermi_levels": "above 2.76 eV and below 3.46 eV", "formation_energy_in_r2scan_ev": 1.5, "correction_included_in_hse06_ev": 0.38, "bonds_of_the_added_W": "O at 1.83, O at 2.00, O at 2.00, O at 2.02, O at 2.02, O at 2.30 Å", "atoms_with_most_spin": [{"atom": "W105", "spin": 0.76}], "unpaired_electrons_tried_in_either_method": [1], "starts": {"HSE06": 1, "r²SCAN": 12}, "largest_force_ev_per_angstrom": 0.045, "relaxed_positions_of_atoms_that_moved_over_0.15_angstrom": {"O1": [4.29, 7.75, 1.19], "O4": [4.02, 10.3, 1.13], "O10": [1.32, 9.58, 11.49], "O13": [8.14, 5.88, 9.37], "O22": [3.94, 9.7, 10.01], "O24": [5.21, 3.04, 8.67], "O26": [6.8, 2.08, 1.05], "O31": [5.68, 5.77, 7.89], "O33": [5.97, 8.17, 10.1], "O38": [7.01, 8.4, 1.04], "O44": [7.25, 4.99, 12.01], "O50": [6.47, 10.78, 0.35], "O58": [9.5, 6.67, 0.63], "Y70": [6.34, 4.61, 9.7], "Y78": [8.21, 7.76, 10.53], "Y86": [9.07, 4.85, -0.47]}}, {"charge": "+1", "unpaired_electrons": 2, "carriers": "on or beside the defect", "lowest_of_the_charges_tried_at_fermi_levels": "above 3.46 eV and below 3.86 eV", "formation_energy_in_r2scan_ev": 4.31, "correction_included_in_hse06_ev": 0.09, "bonds_of_the_added_W": "O at 1.94, O at 2.03, O at 2.07, O at 2.16, O at 2.18, O at 2.22 Å", "atoms_with_most_spin": [{"atom": "W105", "spin": 1.48}], "other_minima": [{"uncorrected_energy_over_this_in_hse06_ev": 0.24, "unpaired_electrons": 2}], "unpaired_electrons_tried_in_either_method": [0, 2], "starts": {"HSE06": 2, "r²SCAN": 16}, "largest_force_ev_per_angstrom": 0.043, "relaxed_positions_of_atoms_that_moved_over_0.15_angstrom": {"O1": [4.24, 7.92, 1.27], "O4": [4.03, 10.63, 1.08], "O6": [6.13, 8.65, 7.0], "O8": [3.63, 8.2, 4.48], "O10": [1.13, 9.75, 11.29], "O12": [4.93, 10.88, 3.64], "O13": [8.21, 5.85, 9.31], "O16": [1.01, 6.59, 1.32], "O22": [3.97, 9.76, 10.04], "O28": [3.0, 9.2, 7.49], "O31": [5.7, 5.78, 7.85], "O33": [6.03, 8.0, 10.05], "O38": [7.11, 8.37, 1.06], "O46": [1.73, 10.56, 3.47], "O50": [6.54, 10.83, 0.28], "O58": [9.53, 6.66, 0.64], "Y66": [4.71, 6.42, 3.53], "Y70": [6.36, 4.67, 9.68], "Y71": [1.77, -1.32, 5.8], "Y76": [5.25, 0.69, 1.87], "Y78": [8.21, 7.75, 10.53], "Y80": [4.27, 10.97, 8.14], "Y86": [9.1, 4.87, -0.48], "Y94": [3.39, 9.49, 2.73], "Y103": [2.75, -0.08, 11.25], "W105": [5.3, 9.19, 0.09]}}, {"charge": "0", "unpaired_electrons": 3, "carriers": "on or beside the defect", "lowest_of_the_charges_tried_at_fermi_levels": "above 3.86 eV and below 4.22 eV", "formation_energy_in_r2scan_ev": 7.29, "bonds_of_the_added_W": "O at 2.02, O at 2.08, O at 2.12, O at 2.12, O at 2.19 Å", "atoms_with_most_spin": [{"atom": "W105", "spin": 2.23}, {"atom": "O50", "spin": 0.14, "from_the_added_atom_angstrom": 2.1, "bonds": "W at 2.08, Y at 2.25, Y at 2.28, Y at 2.29 Å"}, {"atom": "O33", "spin": 0.11, "from_the_added_atom_angstrom": 2.0, "bonds": "W at 2.02, Y at 2.37, Y at 2.39, Y at 2.41 Å"}], "other_minima": [{"uncorrected_energy_over_this_in_hse06_ev": 0.27, "unpaired_electrons": 3}], "unpaired_electrons_tried_in_either_method": [1, 3], "starts": {"HSE06": 3, "r²SCAN": 19}, "largest_force_ev_per_angstrom": 0.008, "relaxed_positions_of_atoms_that_moved_over_0.15_angstrom": {"O1": [3.92, 7.56, 1.71], "O4": [4.17, 10.52, 0.9], "O6": [5.92, 8.95, 7.12], "O8": [3.59, 8.37, 4.58], "O12": [4.97, 10.91, 3.56], "O13": [8.17, 5.82, 9.3], "O16": [0.88, 6.48, 1.29], "O24": [5.31, 3.37, 8.73], "O33": [5.94, 7.58, 10.09], "O38": [7.13, 8.43, 0.96], "O43": [6.22, 0.31, 8.95], "O58": [9.47, 6.6, 0.59], "Y70": [6.09, 5.19, 9.83], "Y76": [5.26, 0.66, 1.83], "Y84": [-0.51, 5.21, 2.26], "Y94": [3.45, 9.45, 2.63], "W105": [5.51, 9.33, -0.22]}}, {"charge": "−1", "unpaired_electrons": 2, "carriers": "on or beside the defect", "lowest_of_the_charges_tried_at_fermi_levels": "above 4.22 eV", "formation_energy_in_r2scan_ev": 10.74, "correction_included_in_hse06_ev": 0.1, "bonds_of_the_added_W": "O at 2.00, O at 2.11, O at 2.15, O at 2.21, O at 2.22, Y at 3.81 Å", "atoms_with_most_spin": [{"atom": "W105", "spin": 1.66}], "other_minima": [{"uncorrected_energy_over_this_in_hse06_ev": 0.03, "unpaired_electrons": 4}, {"uncorrected_energy_over_this_in_hse06_ev": 0.13, "unpaired_electrons": 2}], "unpaired_electrons_tried_in_either_method": [0, 2, 4], "starts": {"HSE06": 3, "r²SCAN": 21}, "largest_force_ev_per_angstrom": 0.023, "relaxed_positions_of_atoms_that_moved_over_0.15_angstrom": {"O1": [3.82, 7.52, 1.78], "O4": [4.19, 10.55, 0.9], "O8": [3.6, 8.38, 4.6], "O11": [6.44, 11.46, 6.11], "O12": [4.97, 10.91, 3.59], "O13": [8.13, 5.84, 9.29], "O16": [0.86, 6.45, 1.26], "O20": [8.16, 2.83, 9.52], "O24": [5.31, 3.42, 8.74], "O33": [5.88, 7.55, 10.09], "O35": [9.6, 6.67, 3.42], "O38": [7.14, 8.45, 0.93], "O43": [6.19, 0.42, 8.92], "O50": [6.72, 11.02, 0.51], "O58": [9.46, 6.61, 0.6], "Y64": [9.87, 3.36, 8.01], "Y69": [7.65, 6.67, 2.2], "Y70": [6.06, 5.26, 9.85], "Y76": [5.27, 0.67, 1.87], "Y78": [8.26, 7.79, 10.48], "Y81": [6.83, 2.17, 7.82], "Y84": [-0.54, 5.2, 2.25], "Y92": [2.86, 6.0, 0.5], "Y94": [3.48, 9.45, 2.6], "W105": [5.61, 9.39, -0.35]}}]}